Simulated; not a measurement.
{"formula": "LiCoAsO4", "space_group": "Pnma", "property": "effective masses", "method": {"name": "r²SCAN+U without spin–orbit coupling or phonons, as the bare bands' conductivity masses, averaged over each edge's carriers at 300 K", "program": "The DFT code and BoltzTraP2 26.3.1"}, "notes": ["A carrier's mass is the harmonic mean over directions.", "The distance to the next band is the least at one k-point, among the states within 0.1 eV of the edge.", "The moments are held in their order, which a real crystal may have lost at 300 K. Another order, even of nearly the same energy, can halve or double a heavy mass.", "These masses can depend strongly on the U, and with the same U two codes differed by a quarter in one of our tests. Real carriers in such a crystal may hop as small polarons, which are left out.", "The remaining notes are on the crystal's structure and ground state.", "In our tests on oxides, the gap in r²SCAN with a U missed measured ones by 0.5 eV on average, and was about as often too wide as too narrow.", "r²SCAN+U can choose the wrong magnetic order, or give one to a crystal that really has none."], "caution": "Some of these results are doubtful; see the notes after them.", "values": {"electron_mass_mₑ": 0.49, "electron_masses_by_direction_mₑ": {"along c": 0.44, "along a": 0.52, "along b": 0.52}, "electron_density_of_states_mass_mₑ": 0.48, "effective_density_of_conduction_states_at_300_K_per_cm3": 8.4e+18, "conduction_bottom_at": "Γ", "distance_to_the_next_conduction_band_of_its_spin_eV": 0.32, "hole_mass_mₑ": 3.6, "hole_masses_by_direction_mₑ": {"along b": 2.0, "along c": 3.8, "along a": 14}, "hole_density_of_states_mass_mₑ": 4.2, "effective_density_of_valence_states_at_300_K_per_cm3": 2.1e+20, "valence_top_at": "Γ", "distance_to_the_next_valence_band_of_its_spin_eV": 0.0}, "structure": {"cell": {"a": 10.439, "b": 5.99, "c": 4.89}, "sites": [["Li", "4a", 0, 0, 0], ["Co", "4c", 0.2224, 0.25, 0.4888], ["As", "4c", 0.4053, 0.25, 0.932], ["O", "4c", 0.0534, 0.25, 0.71], ["O", "4c", 0.4044, 0.25, 0.2741], ["O", "8d", 0.1701, 0.5312, 0.2752]], "relaxed_in": "r²SCAN+U (U = 2.3 eV on Co)", "starting_structure": "a calculated one from the Materials Project"}, "ground_state": {"method": "r²SCAN+U", "program": "dft", "energy_above_hull_meV_per_atom": 6, "magnetic_order": "antiferromagnetic"}, "notes_on_the_results": {"on_the_method": {"known_error": "We have no test on magnets or on bands as narrow as its holes', whose masses depend strongly on the functional and the U, and whose real carriers often hop as small polarons."}}, "run_times": {"this_property": ["r²SCAN+U single point with band energies, 6 runs (28 atoms, 120 k-points, spin-polarised): from 47 s (bands at 42 k-points) to 3.5 min (bands at 320 k-points) on 16 vCPUs (AMD EPYC), summing to 10 min.", "BoltzTraP2, band interpolation and Boltzmann transport (28 atoms, 10 bands, 257 irreducible k-points): 15 s on 4 vCPUs (AMD EPYC).", "Together these used 2.8 vCPU-hours."]}}